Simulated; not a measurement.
{"formula": "Na2[B(OH)4]Cl", "space_group": "P4/nmm", "property": "orbital make-up of the electronic states", "method": {"name": "r²SCAN, with Löwdin's projections of the states", "program": "our DFT code", "known_error": "In our tests on 61 crystals, our DFT code and VASP agreed within 0.05 eV on a centre and 1 point on a share nine times in ten, but another choice of orbitals often changes a share by 10 to 60% of itself, and typically moves a centre by 0.1 eV, or by 0.3 for an early metal's d and 0.7 for a metal's p."}, "notes": ["Our DFT code projects the states on free atoms' orbitals, made orthogonal by Löwdin's method, and our own script averages over energy, so counts and shares are approximate.", "A shell's centre is the mean energy of the middle 80% of its filled states, over all its element's atoms, and its marks are the means around their 10% and 90% points. Its count includes its share of the bonds, so a formally empty shell has one too.", "What a shell has below the lowest energy that is counted, as in the 2s bands of N, O and F, is left out, so its count can be short.", "Energies are from the valence-band top, and states are counted down to −12 eV. A shell may have gaps between its marks, so its centre is a mean and needn't be a level. Weight in a distant band can pull a mark far out, and the centre too.", "The shares of the highest filled and the lowest empty state are means over any states that are degenerate with them. Those within 0.3 eV can differ, since a flatter band nearby can outweigh that state.", "The remaining notes are on the crystal's structure and ground state.", "The gap in r²SCAN is typically 20 to 30% too narrow, by our tests."], "caution": "Some of these results are doubtful; see the notes after them.", "values": {"filled_shells": {"H 1s": {"electrons_per_atom": 0.4, "centre_eV": -5.65, "lower_mark_eV": -7.6, "upper_mark_eV": -4.1}, "B 2p": {"electrons_per_atom": 1.1, "centre_eV": -4.97, "lower_mark_eV": -7.3, "upper_mark_eV": -3.7}, "O 2p": {"electrons_per_atom": 5.0, "centre_eV": -2.88, "lower_mark_eV": -6.7, "upper_mark_eV": -0.5}, "Cl 3p": {"electrons_per_atom": 5.7, "centre_eV": -1.54, "lower_mark_eV": -2.6, "upper_mark_eV": -1.1}}, "shares_within_0.3_eV_of_the_valence_band_top_percent": {"O 2p": 99, "the rest": 1}, "shares_within_0.3_eV_of_the_conduction_band_bottom_percent": {"H 1s": 16, "O 2p": 4, "Cl 3p": 1, "the rest": 79}, "shares_of_the_highest_filled_state_percent": {"O 2p": 99, "the rest": 1}, "shares_of_the_lowest_empty_state_percent": {"H 1s": 15, "O 2p": 3, "the rest": 82}}, "structure": {"origin_choice": 2, "cell": {"a": 7.222, "c": 4.799}, "sites": [["Na", "4d", 0, 0, 0], ["H", "8i", 0.25, 0.0195, 0.4348], ["B", "2b", 0.75, 0.25, 0.5], ["O", "8i", 0.25, 0.5871, 0.3125], ["Cl", "2c", 0.25, 0.25, 0.7627]], "relaxed_in": "r²SCAN", "starting_structure": "a measured one from the Crystallography Open Database"}, "ground_state": {"method": "r²SCAN", "program": "our DFT code", "energy_above_hull_meV_per_atom": 0, "magnetic_order": "none"}, "notes_on_the_results": {"notes": ["The rest of the states lies in shells that aren't named, such as most elements' outer s, or in no orbital, as between the atoms. At the conduction-band bottom it is so large that the named shells are a poor description. Most metals' empty p shells aren't projected on, so their neighbours' counts and shares take in part of that weight."]}, "run_times": {"this_property": ["Our DFT code, r²SCAN single point with density of states (24 atoms, 96 k-points, 768-point k-mesh for the density of states): 15 s on 16 vCPUs (AMD EPYC)."]}}